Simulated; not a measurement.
{"formula": "CsNiOs2O8", "space_group": "P-1", "property": "band gap", "method": {"name": "HSE06, without phonons or spin–orbit coupling", "program": "dft", "known_error": "In our tests HSE06 and r²SCAN disagreed on which magnets are half-metals, as on Co₂MnSi and Co₂FeSi, and we have no test of one spin's gap against measurement."}, "notes": ["HSE06 exaggerates a metal's splitting of the spins, and can make a half-metal of one that really has no such gap, or no moments.", "The calculation keeps the crystal's symmetry, so it could miss a gap that needs orbitals or charges to order, or atoms to pair.", "Spin–orbit coupling, which is left out, can open a gap in a partly filled 4d or 5d shell.", "An atomic sphere holds only a third to three quarters of a 4d or 5d ion's spin.", "The remaining notes are on the crystal's structure and ground state.", "The magnetic orders were compared without spin–orbit coupling, which is strong on Os, and can change which is lowest.", "r²SCAN+U can choose the wrong magnetic order, or give one to a crystal that really has none."], "caution": "The crystal's structure or ground state is in some doubt; see the notes after the results.", "values": {"band_gap_eV": 0.0, "gap_of_one_spin_eV": 3.91, "sizes_of_the_largest_moments_within_atomic_spheres_μB": {"Ni": 1.64, "Os": 0.49, "O": 0.14}}, "structure": {"cell": {"a": 5.145, "b": 5.287, "c": 8.705, "alpha": 89.62, "beta": 87.85, "gamma": 62.01}, "sites": [["Cs", "1a", 0, 0, 0], ["Ni", "1b", 0, 0, 0.5], ["Os", "2i", 0.3342, 0.3364, 0.6975], ["O", "2i", 0.0325, 0.2831, 0.6455], ["O", "2i", 0.2768, 0.6761, 0.6349], ["O", "2i", 0.3427, 0.9701, 0.3683], ["O", "2i", 0.3475, 0.3401, 0.8981]], "relaxed_in": "r²SCAN+U (U = 2.4 eV on Ni)", "starting_structure": "a calculated one from the Alexandria database"}, "ground_state": {"method": "r²SCAN+U", "program": "dft", "energy_above_hull_meV_per_atom": 107, "band_gap_eV": 0.0, "band_gap_with_spin_orbit_eV": 0.0, "magnetic_order": "ferrimagnetic", "kind_of_order_is_decided_in_this_method": false}, "notes_on_the_results": {"notes": ["It is a half-metal in HSE06: the minority spin has a gap of 3.91 eV, with the Fermi level about 2.7 eV above the gap's lower edge.", "In r²SCAN+U it is a half-metal too.", "The remaining notes are on the crystal's structure and ground state.", "The crystal's relaxation began in space group P-3 with 12 atoms in the primitive cell, and didn't keep that symmetry.", "The magnetic order is undecided, since the lowest states are too close to rank with confidence.", "The ground state's Fermi level lies about 0.2 eV below a gap of about 0.4 eV, with 1 hole between them for every 12 atoms.", "The crystal comes out as a metal with its U, which suits insulators: a U favours moments, and an order of charges or orbitals that would open a gap can be missed."]}, "run_times": {"this_property": ["HSE06 single point with band energies, 2 runs (12 atoms, 80 k-points, bands at 13 k-points, spin-polarised): 2.4 to 2.8 min each on 16 vCPUs (Intel Xeon).", "PBEsol+U single point, 4 runs (12 atoms, 18 k-points, spin-polarised): 9 to 15 s each on 4 vCPUs (Intel Xeon), summing to 48 s.", "PBEsol+U search for the lowest filling of the orbitals (12 atoms, 18 k-points, spin-polarised, light settings): 82 s on 4 vCPUs (Intel Xeon).", "Together these used 92 vCPU-minutes."]}}